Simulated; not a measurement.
{"formula": "Y3GeN2", "space_group": "P6_3/mmc", "property": "optical response and colour of a metal", "method": {"name": "r²SCAN", "program": "dft", "known_error": "In our tests on 21 metals, its reflectance near 633 nm missed the measured one by 4 percentage points in the median, but by 19 to 28 in copper, TiN and AuAl₂, and in an earlier test by 38 in VN."}, "notes": ["The spectrum is that of independent particles, without local fields or spin–orbit coupling. The free electrons' damping isn't calculated, but taken as 0.1 eV. The transitions between bands are smeared by 0.1 eV, and their lifetimes, which would smooth peaks and dips, are left out.", "A reflectance is a flat surface's at normal incidence, and the colour is that of its mirror reflection in daylight. They and ε are means over polarisations. The film is free-standing and has that mean ε, and the sunlight is AM1.5G. The sphere is far smaller than the wavelength, and a value for a range is a mean over photon energy.", "The lowest plasmon is taken as the first energy at which ε₁ rises through zero with an ε₂ under 2, or under 5 if that zero is sharp. The strongest peak of energy loss can lie far higher. Over 8 eV ε₁ often grazes zero, so the plasmon can be many eV wide, and another zero could have counted. Its energy hasn't been tested against measurement."], "structure": {"cell": {"a": 3.501, "c": 19.948}, "sites": [["Y", "2a", 0, 0, 0], ["Y", "4f", "1/3", "2/3", 0.1367], ["Ge", "2b", 0, 0, 0.25], ["N", "4f", "1/3", "2/3", 0.5726]], "relaxed_in": "r²SCAN", "starting_structure": "a calculated one from the Open Quantum Materials Database"}, "values": {"unscreened_plasma_energy_of_free_electrons_eV": 3.41, "least_unscreened_plasma_energy_over_polarisations_eV": 1.32, "polarisation_of_plasmon_and_onset": "across c", "lowest_plasmon_eV": 13.22, "interband_onset_eV": null, "reflectance_percent": {"450 nm": 34, "550 nm": 52, "633 nm": 54, "650 nm": 54}, "permittivity_at_633_nm": {"ε1": -2.6, "ε2": 12}, "interband_ε2": {"0.5 eV": 25, "0.75 eV": 21, "1 eV": 23, "1.25 eV": 21, "1.5 eV": 20, "2 eV": 11, "3 eV": 6.4, "5 eV": 5.8}, "plasmonic_quality_−ε1/ε2_at_633_nm": 0.22, "colour_CIELAB": {"L*": 76, "a*": -2, "b*": 17, "C*": 17}, "sunlight_absorbed_by_an_opaque_piece_percent": 49, "daylight_through_a_10_nm_film_percent": 44, "width_of_hyperbolic_range_eV": 0.0, "absorption_of_a_small_sphere_in_water_um2_per_um3": {"400 to 700 nm": 28, "700 to 1350 nm": 5.8}, "mean_interband_ε2_from_800_to_2500_nm": 22}, "ground_state": {"method": "r²SCAN", "program": "dft", "energy_above_hull_meV_per_atom": 106, "magnetic_order": "none"}, "notes_on_the_results": {"notes": ["The free electrons' plasma energy is 3.41 eV (4.1 across c and 1.3 along c). The plasmon is given for light polarised across c, where the crystal conducts best. That polarisation's ε₁ first rises through zero at 2.86 eV, but with an ε₂ of 4.7 that is too damped to count as a plasmon. With such a loss a zero counts only if its width is under a fifth of its energy, and this one's width is 1.00 eV. The lowest zero that is sharp, or has little loss, is the plasmon at 13.22 eV.", "Up to 8 eV, the mean ε₂ of the transitions between bands has a local peak of 6.8 at 7.4 eV. For light polarised across c, the ε₂ of the transitions between bands is already over 1 at 0.3 eV, the lowest energy that is looked at, so no onset is given. A clear window, in which it stays under 1 just above the plasmon, is looked for only where the plasmon lies under 5 eV.", "At 633 nm, by axis, ε is −6.7 + 11i across c and 5.8 + 13i along c. Depending on the polarisation, it reflects 60% across c and 41% along c, a contrast of 18 points by the unrounded values.", "Between 0.5 and 5 eV, a small sphere of it in water absorbs with its most prominent peak at 3.48 eV, where its cross-section for each volume is 45 μm² per μm³ and ε is −0.08 + 4.1i for the polarisation that absorbs most. The sphere's plasmon needs ε₁ near −3.5 and a small ε₂.", "From 0.3 eV, the lowest energy that is looked at, to 2.86 eV, ε₁ is negative for one polarisation and positive for another, and that is the widest of several such stretches. But to count as hyperbolic it has to be larger in size than ε₂ in both, and no such range is 0.05 eV wide. Within that stretch it comes nearest at 0.58 eV, where ε is −26 + 35i across c and 12 + 16i along c."]}, "run_times": {"this_property": ["r²SCAN single point with independent-particle optics (12 atoms, 432 k-points, 93 empty bands): 24 min on 4 vCPUs (AMD EPYC)."]}}